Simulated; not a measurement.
{"formula": "Ho2ZnS4", "space_group": "Pnma", "property": "refractive index and optical absorption", "method": {"name": "r²SCAN by independent particles, moved to HSE06's gap, without excitons, local fields, phonons or spin–orbit coupling", "program": "our DFT code"}, "notes": ["The 4f electrons of Ho are held in the core, so every transition from or to them is missing, and the real crystal can absorb light below these onsets.", "The onsets share the error of HSE06's gap. In our tests on six semiconductors with 4f electrons in the core, HSE06's gap was narrower than the measured one, mostly an edge of absorption, by 0.35 eV on average and by up to 0.6.", "The remaining notes are on the crystal's structure and ground state.", "Ho is calculated as trivalent, with its 4f electrons held in the core, so their moment and levels are left out. Its PAW file is pslibrary's, regenerated with an added f projector that was set by agreement with VASP.", "The gap in r²SCAN is usually too narrow, but the 4f levels that are left out, above all Pr's and Tb's, can really lie inside a wide gap, and make the real one narrower still."], "caution": "The crystal's structure or ground state is in some doubt; see the notes after the results.", "structure": {"cell": {"a": 13.429, "b": 7.833, "c": 6.285}, "sites": [["Ho", "4a", 0, 0, 0], ["Ho", "4c", 0.2339, 0.25, 0.4948], ["Zn", "4c", 0.4082, 0.25, 0.9113], ["S", "4c", 0.0696, 0.25, 0.7427], ["S", "4c", 0.4098, 0.25, 0.2741], ["S", "8d", 0.1681, 0.5143, 0.2448]], "relaxed_in": "r²SCAN", "starting_structure": "a calculated one from the Materials Project"}, "values": {"refractive_index_at_long_wavelengths": 2.32, "electronic_permittivity": 5.4, "refractive_index_at_589_nm": 2.44, "refractive_index_at_589_nm_by_polarisation": {"along a": 2.43, "along b": 2.45, "along c": 2.43}, "birefringence_at_long_wavelengths": 0.013, "birefringence_at_589_nm": 0.017, "abbe_number": 16, "onset_of_direct_absorption_at_1_per_μm_eV": 3.79, "onset_above_band_gap_eV": 0.45, "onset_of_direct_absorption_at_10_per_μm_eV": 4.2, "direct_absorption_at_589_nm_per_μm": 0, "efficiency_of_an_ideal_solar_cell_0.5_μm_thick_by_direct_absorption_percent": 0.7}, "ground_state": {"method": "r²SCAN", "program": "our DFT code", "energy_above_hull_meV_per_atom": 16, "magnetic_order_without_4f_moments": "none"}, "notes_on_the_results": {"notes": ["Every transition is moved up by 0.59 eV, which makes the least direct gap 3.33 eV, as in HSE06. That is also its band gap.", "The transition across r²SCAN's least direct gap, at Γ, is weak: its Kane energy 2|p|²/m is 0.19 eV, as a mean over polarisations (0.56 along a, 0.00 along b and 0.00 along c). The first transition at that point whose mean Kane energy is 1 eV or more lies 0.90 eV higher.", "Direct absorption that is under 1 per μm, but can still matter in a thick piece, begins at the least direct gap of 3.33 eV.", "The polarisations' onsets lie close together: their spread, from where one reaches 1 per μm to where all do, is 0.05 eV.", "Up to 10 eV, the mean ε₂, smoothed, has peaks of 8.4 at 5.1 eV and 7.7 at 7.6 eV.", "The remaining notes are on the crystal's structure and ground state.", "Learned potentials relaxed some other structures of this formula and put them higher, and DFT didn't calculate them, so one may still be lower."], "on_the_method": {"known_error": "We have no test with 4f electrons held in the core, and in our tests on 54 other crystals with direct gaps over 1.2 eV, it missed the refractive index measured below the gap by 3% on average."}}, "run_times": {"this_property": ["Our DFT code, HSE06 single point with band energies (28 atoms, 18 k-points, bands at 6 k-points): 6.6 min on 32 vCPUs (AMD EPYC).", "Our DFT code, r²SCAN single point with independent-particle optics (28 atoms, 36 k-points, 162 empty bands): 9.7 min on 16 vCPUs (AMD EPYC).", "Our DFT code, r²SCAN single point with independent-particle optics (28 atoms, 36 k-points, 1 k-point for the optics, 95 empty bands): 66 s on 4 vCPUs (AMD EPYC).", "Together these used 6.2 vCPU-hours."]}}